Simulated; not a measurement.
{"formula": "TaVNiIr", "space_group": "Pmmm", "property": "plasma frequency and Fermi velocity", "method": {"name": "r²SCAN", "program": "The DFT code and BoltzTraP2 26.3.1", "known_error": "In our tests on 28 metals, its plasma frequencies missed the measured ones by 13% in the median and were mostly too high, most of all in the magnets Fe and FeSn, at 1.7 and 2.6 times the measured."}, "notes": ["BoltzTraP2 interpolated the bands from 283 irreducible k-points. The sums over the Fermi surface are at 300 K, without spin–orbit coupling. The plasma frequency is Drude's, unscreened. All electrons are taken to have one mean free path λ, which isn't calculated. Correlations that make electrons heavier are left out.", "These are the figures of the magnetic order that is given, and can change much with that order.", "The remaining notes are on the crystal's structure and ground state.", "r²SCAN can give a metal moments that are too large, or that the real one lacks, and can choose the wrong order."], "structure": {"cell": {"a": 3.804, "b": 3.792, "c": 3.853}, "sites": [["Ta", "1a", 0, 0, 0], ["V", "1d", 0.5, 0, 0.5], ["Ni", "1f", 0.5, 0.5, 0], ["Ir", "1g", 0, 0.5, 0.5]], "relaxed_in": "r²SCAN", "starting_structure": "a calculated one from the Alexandria database"}, "values": {"plasma_frequency_eV": 4.69, "rms_fermi_velocity_1e5_m_per_s": 4.58, "resistivity_times_mean_free_path_1e-16_ohm_m2": 10.9, "lowest_plasma_frequency_eV": 4.46, "highest_plasma_frequency_eV": 4.97, "resistivity_times_mean_free_path_along_best_axis_1e-16_ohm_m2": 9.99, "resistivity_times_mean_free_path_along_worst_axis_1e-16_ohm_m2": 12.0}, "ground_state": {"method": "r²SCAN", "program": "dft", "energy_above_hull_meV_per_atom": 98, "magnetic_order": "antiferromagnetic"}, "notes_on_the_results": {"notes": ["The plasma frequency is 4.97 eV along b, 4.62 along a and 4.46 along c, with a root mean square of 4.69. On their own k-mesh, these sums have 0.56 states per eV and atom at the Fermi level.", "The resistivity times λ is 9.99 × 10⁻¹⁶ Ω m² along b, 10.9 along a and 12.0 along c, with a harmonic mean of 10.9."]}, "run_times": {"this_property": ["r²SCAN single point with band energies, 3 runs (8 atoms, 2,560 k-points, spin-polarised): from 23 s (bands at 124 k-points) to 61 s (bands at 283 k-points) on 16 vCPUs, summing to 1.9 min.", "BoltzTraP2, band interpolation and Boltzmann transport, 2 runs (8 atoms, 16 bands): 6 s (124 irreducible k-points) and 7 s (283 irreducible k-points) on 4 vCPUs (AMD EPYC).", "Together these used 30 vCPU-minutes."]}}